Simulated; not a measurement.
{"formula": "Cs2Rb2ZnP2", "space_group": "R-3m", "property": "electric field gradients and quadrupole couplings", "method": {"name": "r²SCAN+rVV10", "program": "dft", "known_error": "In our tests on 74 crystals, 83 quadrupole couplings of various elements lay typically 10% from the measured ones, and within 25% four times in five, though small ones can be far off."}, "notes": ["The gradients are for atoms at rest. Vzz is the tensor's principal value of largest size. A coupling is the size of eQVzz/h, for the isotope's tabulated quadrupole moment Q (Stone, IAEA, INDC(NDS)-0833, 2021)."], "caution": "The crystal's structure or ground state is in some doubt; see the notes after the results.", "values": {"sites": {"Cs": {"Vzz_1e21_V_per_m2": -0.74, "asymmetry": 0.0, "isotope": "133Cs", "quadrupole_coupling_size_MHz": 0.062, "highest_NQR_line_MHz": 0.013}, "Rb": {"Vzz_1e21_V_per_m2": 7.01, "asymmetry": 0.0, "isotope": "87Rb", "quadrupole_coupling_size_MHz": 22.6, "highest_NQR_line_MHz": 11.3}, "Zn": {"Vzz_1e21_V_per_m2": -17.0, "asymmetry": 0.0, "Vzz_axis": "along c (towards a neighbouring P)", "isotope": "67Zn", "quadrupole_coupling_size_MHz": 50.2, "highest_NQR_line_MHz": 15.0}, "P": {"Vzz_1e21_V_per_m2": 1.64, "asymmetry": 0.0}}}, "structure": {"cell": {"a": 5.901, "c": 27.734}, "sites": [["Cs", "6c", 0, 0, 0.2074], ["Rb", "6c", 0, 0, 0.3771], ["Zn", "3a", 0, 0, 0], ["P", "6c", 0, 0, 0.079]], "relaxed_in": "r²SCAN+rVV10", "starting_structure": "a calculated one, made by putting other elements into a structure from the Materials Project or the Crystallography Open Database and relaxing it with the learned potential PET-OMat"}, "ground_state": {"method": "r²SCAN+rVV10", "program": "dft", "energy_above_hull_meV_per_atom": 2, "magnetic_order": "none"}, "notes_on_the_results": {"notes": ["The remaining notes are on the crystal's structure and ground state.", "At its size, the gap in r²SCAN+rVV10 is typically 20 to 40% too narrow, by our tests, and can be under half the real one."]}, "run_times": {"this_property": ["r²SCAN+rVV10 single point with electric field gradients (7 atoms, 196 k-points): 18 s on 4 vCPUs (Intel Xeon)."]}}